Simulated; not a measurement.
{"formula": "HoPtSi", "space_group": "Pnma", "property": "electron–phonon coupling and superconductivity", "method": {"name": "Harmonic phonons and their coupling to the electrons by linear response in r²SCAN, without spin–orbit coupling, and then the isotropic Eliashberg equations, with an assumed μ* of 0.13, the conventional value (arXiv:cond-mat/9604124), which we take at the phonons' root mean square energy", "program": "our DFT code", "known_error": "In our tests on 39 superconductors it gave 0.3 to 5.5 times the measured transition temperature, and typically 1.3 times, on 20 its λ was typically 1.5 times the value inferred from experiment, and a few metals that hardly superconduct, or don't, got transitions of up to 12 K, but no crystal in those tests has 4f moments."}, "notes": ["The mesh of phonons stands for a supercell 11 Å wide. The electrons' smearing of 0.4 eV, with which the phonons were calculated, can hide a weak charge-density wave. For the sums over the Fermi surface, the phonons and their coupling were interpolated onto a much denser mesh.", "With an eighth of the points on the mesh for the Fermi surface, λ comes out within 1%, and the transition within 0.1 K. The full mesh's density of states is within 3% of the converged one. The phonons' own mesh wasn't refined. At q = (0, 0, 0.5), q = (0, 0.5, 0.5), q = (0.5, 0, 0.5) and q = (0.5, 0.5, 0.5) in the reciprocal axes of the cell that is given, where a distortion would double the primitive cell, the phonons are merely interpolated, so an instability there could be missed.", "The 4f moments of Ho, which would break the pairs and could remove any transition, are left out. Spin–orbit coupling is left out, which may matter with Pt.", "Our own script gets the gap at 0 K, which is Δ and not 2Δ, from the isotropic transition by Mitrović's fit, the coherence length from that gap, and the penetration depth from λ and the plasma energy, as means over directions for a crystal without defects.", "The remaining notes are on the crystal's structure and ground state.", "A real form can lie above another if it is made at high pressure or temperature. DFT can also misrank two forms, as r²SCAN puts rutile above anatase, and hcp Co above bcc.", "Ho is calculated as trivalent, with its 4f electrons held in the core, so their moment and levels are left out. Its PAW file is pslibrary's, regenerated with an added f projector that was set by agreement with VASP.", "The ground state's values with spin–orbit coupling are our DFT code's without it, plus the changes that VASP finds in r²SCAN, since our DFT code can't add it with our PAW files that hold 4f electrons in the core."], "structure": {"cell": {"a": 6.96, "b": 4.258, "c": 7.412}, "sites": [["Ho", "4c", 0.0038, 0.25, 0.2013], ["Pt", "4c", 0.2998, 0.25, 0.915], ["Si", "4c", 0.1868, 0.25, 0.5882]], "relaxed_in": "r²SCAN", "starting_structure": "a calculated one from the Materials Project"}, "values": {"electron_phonon_coupling_lambda": 0.5, "lambda_by_the_element_that_moves": {"Ho": 0.19, "Pt": 0.21, "Si": 0.1}, "three_lowest_branches_share_of_lambda_percent": 18, "most_strongly_coupled_share_of_the_zone_that_gives_half_of_lambda_percent": 47, "superconducting_temperature_without_4f_moments_K": 0.96, "superconducting_temperature_at_other_mu_star_without_4f_moments_K": {"0.10": 1.6, "0.16": 0.5}, "superconducting_temperature_anisotropic_without_4f_moments_K": 1.1, "superconducting_temperature_by_mcmillans_formula_without_4f_moments_K": 1.1, "superconducting_temperature_by_allen_and_dynes_formula_without_4f_moments_K": 1.1, "superconducting_gap_without_4f_moments_meV": 0.15, "gap_spread_without_4f_moments_percent": 54, "london_penetration_depth_without_4f_moments_nm": 57, "coherence_length_without_4f_moments_nm": 540, "sommerfeld_coefficient_with_phonon_enhancement_mJ_per_K2_per_mol_of_formula_units": 4.2, "states_of_both_spins_at_fermi_level_per_eV_per_atom": 0.39, "plasma_energy_eV": 4.2, "root_mean_square_fermi_speed_1e6_m_per_s": 0.56, "coupling_weighted_logarithmic_mean_phonon_energy_meV": 13, "coupling_weighted_root_mean_square_phonon_energy_meV": 18, "lambda_times_mean_square_phonon_energy_meV2": 150, "phonon_energy_below_which_half_of_lambda_lies_meV": 12, "highest_phonon_energy_meV": 43}, "ground_state": {"method": "r²SCAN", "program": "our DFT code", "energy_above_hull_meV_per_atom": 8, "magnetic_order_without_4f_moments": "none"}, "notes_on_the_results": {"notes": ["The anisotropic transition temperature is from equations that let the gap vary over the Fermi surface, and follow the density of states away from the Fermi level. At a quarter of that temperature, the middle 90% of the states at the Fermi level have gaps of 0.12 to 0.20 meV, a spread of 54% of their mean.", "The remaining notes are on the crystal's structure and ground state.", "The crystal lies 8 meV per atom above another structure of this formula, one from Alexandria in space group Imm2."]}, "run_times": {"this_property": ["Our DFT code, r²SCAN single point, 2 runs (12 atoms): 13 s (54 k-points) and 30 s (400 k-points) on 4 vCPUs (Intel Xeon).", "Our DFT code, r²SCAN relaxation (12 atoms, 168 k-points, 4 steps): 5 s on 16 vCPUs (AMD EPYC).", "Our DFT code, r²SCAN DFPT electron–phonon coupling with its ground state, Boltzmann resistivity and Eliashberg equations (12 atoms, 216 k-points, 8-point q-mesh, 4,096-point fine k- and q-mesh): 54 min on 60 vCPUs (Intel Xeon).", "Together these used 54 vCPU-hours."]}}